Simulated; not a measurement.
{"formula": "CaSO4·2H2O", "space_group": "C2/c", "property": "effective masses", "method": {"name": "r²SCAN+rVV10 without spin–orbit coupling or phonons, as the bare bands' conductivity masses, averaged over each edge's carriers at 300 K", "program": "The DFT code and BoltzTraP2 26.3.1", "known_error": "We have no test on bands as narrow as its holes', whose masses depend strongly on the functional, and whose real carriers often hop as small polarons, while in our tests the electrons' masses of 12 semiconductors were 8% off HSE06's."}, "notes": ["A carrier's mass is the harmonic mean over directions.", "The distance to the next band is the least at one k-point, among the states within 0.1 eV of the edge.", "Coordinates of k are in the reciprocal axes of the conventional cell.", "The remaining notes are on the crystal's structure and ground state.", "The gap in r²SCAN+rVV10 is typically 20 to 30% too narrow, by our tests."], "caution": "The crystal's structure or ground state is in some doubt; see the notes after the results.", "structure": {"cell": {"a": 6.224, "b": 15.019, "c": 5.647, "beta": 115.06}, "sites": [["Ca", "4e", 0, 0.1681, 0.25], ["H", "8f", 0.2366, 0.4133, 0.244], ["H", "8f", 0.2492, 0.0024, 0.5886], ["S", "4e", 0, 0.6731, 0.25], ["O", "8f", 0.0866, 0.2712, 0.5929], ["O", "8f", 0.2036, 0.3827, 0.9205], ["O", "8f", 0.2195, 0.0662, 0.5775]], "relaxed_in": "r²SCAN+rVV10", "starting_structure": "a measured one from the Crystallography Open Database"}, "values": {"electron_mass_mₑ": 0.55, "electron_masses_by_direction_mₑ": {"at 5° from the normal to the ab plane": 0.54, "along b": 0.55, "at 5° from a": 0.57}, "electron_mass_within_layers_mₑ": 0.55, "electron_density_of_states_mass_mₑ": 0.54, "effective_density_of_conduction_states_at_300_K_per_cm3": 1e+19, "conduction_bottom_at": "Γ", "distance_to_the_next_conduction_band_eV": 1.46, "hole_mass_mₑ": 14, "hole_masses_by_direction_mₑ": {"at 17° from c": 7.3, "at 17° from the normal to the bc plane": 21, "along b": 44}, "hole_mass_within_layers_mₑ": 11, "hole_density_of_states_mass_mₑ": 21, "effective_density_of_valence_states_at_300_K_per_cm3": 2.3e+21, "valence_top_at": "near k = (0, 0.5, 0)", "distance_to_the_next_valence_band_eV": 0.0}, "ground_state": {"method": "r²SCAN+rVV10", "program": "dft", "energy_above_hull_meV_per_atom": 2, "magnetic_order": "none"}, "notes_on_the_results": {"notes": ["The remaining notes are on the crystal's structure and ground state.", "Learned potentials relaxed some other structures of this formula and put them higher, and DFT didn't calculate them, so one may still be lower."]}, "run_times": {"this_property": ["r²SCAN+rVV10 single point with band energies, 5 runs (24 atoms, 40 k-points): from 9 s (bands at 78 k-points) to 23 s (bands at 320 k-points) on 16 vCPUs (AMD EPYC), summing to 87 s.", "r²SCAN+rVV10 single point with band energies (24 atoms, 40 k-points, bands at 1 k-point): 11 s on 4 vCPUs (AMD EPYC).", "BoltzTraP2, band interpolation and Boltzmann transport (24 atoms, 9 bands, 483 irreducible k-points): 7 s on 4 vCPUs (AMD EPYC).", "Together these used 24 vCPU-minutes."]}}